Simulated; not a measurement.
{"formula": "Mg2InNbN4", "space_group": "Pmn2_1", "property": "Raman spectrum", "method": {"name": "harmonic modes at Γ, from force constants, Born charges and Raman tensors by perturbation theory in r²SCAN, with Placzek's formula for a powder's areas at 532 nm and 300 K, off resonance", "program": "The DFT code, with our own scripts for the modes, their symmetries and their areas", "known_error": "In our tests on 40 insulators, half of 110 measured Raman lines were met within 1.4%, and nine in ten within 7%; the line of largest area was the one that is measured strongest in 8 of 10 crystals (whose spectra we took from memory), and no efficiency was set against a measured one."}, "notes": ["Strongest means of largest area. Widths aren't calculated, and a narrow line may stand taller.", "Only a few kinds of bond are examined in naming a mode's motion, so it may also stretch others.", "Polar modes are given at their transverse frequencies, with only the Raman area that is scattered within about 15 cm⁻¹ of those. Their longitudinal and oblique waves scatter at other frequencies, and are left out of the lines, the total and the shares.", "Stability away from Γ wasn't calculated.", "The remaining notes are on the crystal's structure and ground state.", "The gap in r²SCAN is typically 20 to 30% too narrow, by our tests."], "caution": "Some of these results are doubtful; see the notes after them.", "values": {"lines_allowed_by_symmetry": 45, "strongest_line_cm-1": 550, "strongest_line_percent_of_area": 24, "strongest_line_efficiency_1e-9_per_cm_per_sr": 220, "total_efficiency_1e-9_per_cm_per_sr": 940, "lines": [{"frequency_cm-1": 100, "symmetry": "A2", "area_percent_of_strongest": 40, "kinetic_energy_and_motion": "In 70%, Nb 20%"}, {"frequency_cm-1": 119, "symmetry": "A1", "area_percent_of_strongest": 6, "kinetic_energy_and_motion": "In 88%"}, {"frequency_cm-1": 125, "symmetry": "B2", "area_percent_of_strongest": 5, "kinetic_energy_and_motion": "In 88%"}, {"frequency_cm-1": 166, "symmetry": "A1", "area_percent_of_strongest": 3, "kinetic_energy_and_motion": "Nb 70%, N 17%"}, {"frequency_cm-1": 175, "symmetry": "B1", "area_percent_of_strongest": 8, "kinetic_energy_and_motion": "In 49%, Mg 24%, N 17%"}, {"frequency_cm-1": 178, "symmetry": "B2", "area_percent_of_strongest": 3, "kinetic_energy_and_motion": "Nb 50%, In 28%"}, {"frequency_cm-1": 181, "symmetry": "A1", "area_percent_of_strongest": 1, "kinetic_energy_and_motion": "In 59%, Nb 24%"}, {"frequency_cm-1": 187, "symmetry": "A2", "area_percent_of_strongest": 4, "kinetic_energy_and_motion": "Mg 67%, N 31%"}, {"frequency_cm-1": 191, "symmetry": "B2", "area_percent_of_strongest": 2, "kinetic_energy_and_motion": "Nb 50%, In 33%"}, {"frequency_cm-1": 227, "symmetry": "A2", "area_percent_of_strongest": "<1", "kinetic_energy_and_motion": "Nb 59%, In 17%, N 16%"}, {"frequency_cm-1": 240, "symmetry": "A2", "area_percent_of_strongest": 3, "kinetic_energy_and_motion": "Mg 76%, N 17%"}, {"frequency_cm-1": 249, "symmetry": "B1", "area_percent_of_strongest": "<1", "kinetic_energy_and_motion": "Mg 65%, N 19%"}, {"frequency_cm-1": 287, "symmetry": "A1", "area_percent_of_strongest": 2, "kinetic_energy_and_motion": "Mg 60%, Nb 29%"}, {"frequency_cm-1": 295, "symmetry": "B1", "area_percent_of_strongest": 3, "kinetic_energy_and_motion": "Mg 61%, Nb 22%"}, {"frequency_cm-1": 310, "symmetry": "A2", "area_percent_of_strongest": "<1", "kinetic_energy_and_motion": "Mg 87%"}, {"frequency_cm-1": 319, "symmetry": "B1", "area_percent_of_strongest": "<1", "kinetic_energy_and_motion": "Mg 84%"}, {"frequency_cm-1": 325, "symmetry": "B2", "area_percent_of_strongest": "<1", "kinetic_energy_and_motion": "Mg 64%, N 18%, Nb 16%"}, {"frequency_cm-1": 342, "symmetry": "A1", "area_percent_of_strongest": 28, "kinetic_energy_and_motion": "Mg 74%"}, {"frequency_cm-1": 351, "symmetry": "B2", "area_percent_of_strongest": 3, "kinetic_energy_and_motion": "Mg 83%"}, {"frequency_cm-1": 354, "symmetry": "A1", "area_percent_of_strongest": 8, "kinetic_energy_and_motion": "Mg 87%"}, {"frequency_cm-1": 355, "symmetry": "B2", "area_percent_of_strongest": "<1", "kinetic_energy_and_motion": "Mg 84%"}, {"frequency_cm-1": 449, "symmetry": "A2", "area_percent_of_strongest": 4, "kinetic_energy_and_motion": "N 74%, Mg 25%"}, {"frequency_cm-1": 452, "symmetry": "B2", "area_percent_of_strongest": 10, "kinetic_energy_and_motion": "N 82%, Mg 16%"}, {"frequency_cm-1": 458, "symmetry": "B1", "area_percent_of_strongest": 3, "kinetic_energy_and_motion": "N 98%"}, {"frequency_cm-1": 459, "symmetry": "A1", "area_percent_of_strongest": 10, "kinetic_energy_and_motion": "N 76%, Mg 19%"}, {"frequency_cm-1": 471, "symmetry": "A2", "area_percent_of_strongest": "<1", "kinetic_energy_and_motion": "N 86%"}, {"frequency_cm-1": 475, "symmetry": "A1", "area_percent_of_strongest": 36, "kinetic_energy_and_motion": "N 83%, Mg 15%"}, {"frequency_cm-1": 484, "symmetry": "B1", "area_percent_of_strongest": 2, "kinetic_energy_and_motion": "N 78%, Mg 21%"}, {"frequency_cm-1": 498, "symmetry": "B1", "area_percent_of_strongest": 5, "kinetic_energy_and_motion": "N 85%"}, {"frequency_cm-1": 499, "symmetry": "A2", "area_percent_of_strongest": 5, "kinetic_energy_and_motion": "N 82%, Mg 18%"}, {"frequency_cm-1": 505, "symmetry": "B2", "area_percent_of_strongest": 2, "kinetic_energy_and_motion": "N 87%"}, {"frequency_cm-1": 512, "symmetry": "A1", "area_percent_of_strongest": 5, "kinetic_energy_and_motion": "N 93%"}, {"frequency_cm-1": 513, "symmetry": "B2", "area_percent_of_strongest": 3, "kinetic_energy_and_motion": "N 94%"}, {"frequency_cm-1": 524, "symmetry": "B1", "area_percent_of_strongest": 12, "kinetic_energy_and_motion": "N 85%, Mg 15%"}, {"frequency_cm-1": 531, "symmetry": "A2", "area_percent_of_strongest": 8, "kinetic_energy_and_motion": "N 89%"}, {"frequency_cm-1": 539, "symmetry": "B2", "area_percent_of_strongest": 10, "kinetic_energy_and_motion": "N 90%"}, {"frequency_cm-1": 550, "symmetry": "A1", "area_percent_of_strongest": 100, "kinetic_energy_and_motion": "N 99%"}, {"frequency_cm-1": 627, "symmetry": "B1", "area_percent_of_strongest": 2, "kinetic_energy_and_motion": "N 84%, Nb 15%; stretches Nb–N"}, {"frequency_cm-1": 637, "symmetry": "A1", "area_percent_of_strongest": 5, "kinetic_energy_and_motion": "N 85%; stretches Nb–N"}, {"frequency_cm-1": 650, "symmetry": "A1", "area_percent_of_strongest": 3, "kinetic_energy_and_motion": "N 88%; stretches Nb–N"}, {"frequency_cm-1": 661, "symmetry": "B2", "area_percent_of_strongest": 2, "kinetic_energy_and_motion": "N 88%; stretches Nb–N"}, {"frequency_cm-1": 664, "symmetry": "A2", "area_percent_of_strongest": 6, "kinetic_energy_and_motion": "N 84%, Nb 16%; stretches Nb–N"}, {"frequency_cm-1": 710, "symmetry": "B2", "area_percent_of_strongest": "<1", "kinetic_energy_and_motion": "N 89%; stretches Nb–N"}, {"frequency_cm-1": 792, "symmetry": "A1", "area_percent_of_strongest": 67, "kinetic_energy_and_motion": "N 100%; stretches Nb–N"}, {"frequency_cm-1": 803, "symmetry": "B2", "area_percent_of_strongest": "<1", "kinetic_energy_and_motion": "N 98%; stretches Nb–N"}], "optical_modes_by_where_symmetry_allows_them": {"Raman": "10A2", "Raman and infrared": "13A1 + 9B1 + 13B2"}, "mean_electronic_permittivity": 5.45}, "structure": {"cell": {"a": 6.859, "b": 5.931, "c": 5.389}, "sites": [["Mg", "4b", 0.2488, 0.1661, 0], ["In", "2a", 0, 0.3347, 0.4992], ["Nb", "2a", 0, 0.6707, 0.9949], ["N", "2a", 0, 0.3538, 0.0951], ["N", "2a", 0, 0.6785, 0.6355], ["N", "4b", 0.2335, 0.8289, 0.1095]], "relaxed_in": "r²SCAN", "starting_structure": "a calculated one from the Alexandria database"}, "ground_state": {"method": "r²SCAN", "program": "dft", "energy_above_hull_meV_per_atom": 34, "magnetic_order": "none"}, "notes_on_the_results": {"notes": ["The line at 792 cm⁻¹ is 67% as strong as the strongest, so the calculation's error could make them change places.", "In the vibration at 550 cm⁻¹, with the largest move of an atom taken as 0.1 Å, the first-order changes of length include −0.02 to +0.03 Å for Nb–N (1.94 to 1.96 Å long), −0.07 to 0.00 Å for Mg–N (2.09 to 2.11 Å long, and changing most at 2.09) and +0.01 to +0.09 Å for In–N (2.15 to 2.18 Å long, and changing most at 2.15).", "For the three strongest lines, the sites with at least 15% of the kinetic energy are: N3 (73%) and N2 (21%) in the A1 line at 550 cm⁻¹; N3 (55%), N1 (24%) and N2 (21%) in the A1 line at 792 cm⁻¹; In (70%) and Nb (20%) in the A2 line at 100 cm⁻¹. An element's sites are numbered in the structure's order."]}, "run_times": {"this_property": ["r²SCAN DFPT Γ-point phonons, permittivity and Born charges with their ground state (16 atoms, 48 k-points, further k-points of its own for the field's response): 42 s on 16 vCPUs (Intel Xeon).", "r²SCAN DFPT Raman tensors and χ⁽²⁾ with their ground state (16 atoms, 3×3×3 k-mesh, 80-point k-mesh for the density and further k-points of its own for the field's response): 3.3 min on 16 vCPUs (Intel Xeon).", "Together these used 64 vCPU-minutes."]}}